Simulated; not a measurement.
{"formula": "NiPt2B", "space_group": "Pnma", "property": "Bader charges", "method": {"name": "r²SCAN, with Bader's analysis of the density", "program": "our DFT code", "known_error": "In our tests on over 100 crystals, our DFT code's and VASP's mean charges of an element differed by 0.01 e in the median, and by about 0.3 e at most, in perchlorates, where our DFT code's match a calculation with all the electrons."}, "notes": ["A Bader charge is not an oxidation state: in a salt it's usually smaller, and in an alloy it also counts how the atoms share the space.", "Our own script averages the atoms' charges, and gives any maximum of the density on a bond between two like atoms of a non-metal or metalloid to those atoms.", "Electrons between the atoms, as in an electride, count as an atom's unless the density has a maximum there.", "The values leave out spin–orbit coupling."], "caution": "The crystal's structure or ground state is in some doubt; see the notes after the results.", "values": {"mean_charges_e": {"Ni": 0.33, "Pt": -0.32, "B": 0.32}, "mean_basin_volumes_Å3": {"Ni": 10.0, "Pt": 16.4, "B": 6.1}}, "structure": {"cell": {"a": 5.413, "b": 5.448, "c": 6.634}, "sites": [["Ni", "4c", 0.0034, 0.25, 0.0034], ["Pt", "8d", 0.1405, -0.0004, 0.3206], ["B", "4c", 0.1563, 0.25, 0.5966]], "relaxed_in": "r²SCAN", "starting_structure": "a calculated one from the Alexandria database"}, "ground_state": {"method": "r²SCAN", "program": "our DFT code", "energy_above_hull_meV_per_atom": 41, "magnetic_order": "ferromagnetic", "kind_of_order_is_decided_in_this_method": false}, "notes_on_the_results": {"notes": ["The remaining notes are on the crystal's structure and ground state.", "The magnetic order is undecided, since the lowest states are too close to rank with confidence. DFT often gives a metal weak moments that the real one lacks, so this one's may not be real."]}, "run_times": {"this_property": ["Our DFT code, r²SCAN single point with Bader charges (16 atoms, 480 k-points, spin-polarised): 78 s on 16 vCPUs (AMD EPYC)."]}}